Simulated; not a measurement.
{"formula": "Gd3ZrO", "space_group": "Pm-3m", "property": "magnetic moments under pressure", "method": {"name": "r²SCAN, from cells of slightly less and more volume with the shape and atoms relaxed, at 0 K", "program": "dft", "known_error": "In our tests of r²SCAN on three strongly magnetic metals, the net moment's fall with pressure was within 12% of the measured one in two of them, but three times too small in YFe₂, and in 29 crystals whose d ln m/d ln V was 1 or more, another meta-GGA found no magnetic order in half, and typically differed by a factor of two in the rest."}, "notes": ["The remaining notes are on the crystal's structure and ground state.", "r²SCAN can give a metal moments that are too large, or that the real one lacks, and can choose the wrong order."], "caution": "The crystal's structure or ground state is in some doubt; see the notes after the results.", "structure": {"cell": {"a": 4.906}, "sites": [["Gd", "3c", 0, 0.5, 0.5], ["Zr", "1a", 0, 0, 0], ["O", "1b", 0.5, 0.5, 0.5]], "relaxed_in": "r²SCAN", "starting_structure": "a calculated one from the Alexandria database"}, "values": {"log_moment_slope_with_log_volume": 0.38, "hydrostatic_bulk_modulus_GPa": 63.1}, "ground_state": {"method": "r²SCAN", "program": "dft", "energy_above_hull_meV_per_atom": 122, "magnetic_order": "antiferromagnetic"}, "notes_on_the_results": {"notes": ["With 2% less and more volume (steps of 0.02 in ln V), and the shape and atoms relaxed, in the same magnetic order, the pressure changes by +1.30 and −1.23 GPa, which is a bulk modulus of 63.1 GPa.", "The integral of the spin density's size, which is 4.83 μB per atom, changes by −0.79% when squeezed and by +0.72% when stretched, so d ln m/d ln V is 0.38.", "The remaining notes are on the crystal's structure and ground state.", "In its magnetic order, a distortion strains the crystal by up to 1.0% and shifts atoms by up to 0.06 Å, which is averaged out in the structure that is given."]}, "run_times": {"this_property": ["r²SCAN relaxation in a fixed cell, 5 runs (10 atoms, 384 k-points, spin-polarised): from 27 s (1 step) to 45 s (3 steps) on 16 vCPUs (AMD EPYC), summing to 3.1 min."]}}